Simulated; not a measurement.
{"formula": "KLi2YCl6", "space_group": "R3", "property": "refractive index and optical absorption", "method": {"name": "r²SCAN+rVV10 by independent particles, moved to HSE06's gap, without excitons, local fields, phonons or spin–orbit coupling", "program": "dft", "known_error": "In our tests on 54 crystals with direct gaps over 1.2 eV, it missed the refractive index measured below the gap by 3% on average, while Abbe numbers were about a quarter too high, and absorption near the edge was often only half the measured."}, "notes": ["The onsets rest on HSE06's gap, which is too narrow in such halides, and leave out excitons, which lower a real edge and so take back part of that error. In our tests on five, that gap lay from 1.5 eV under the measured edge of absorption to 0.3 above it.", "Coordinates of k are in the reciprocal axes of the conventional cell.", "The remaining notes are on the crystal's structure and ground state.", "The gap of a halide in r²SCAN+rVV10 is typically 25 to 35% too narrow, by our tests."], "values": {"refractive_index_at_long_wavelengths": 1.69, "electronic_permittivity": 2.86, "refractive_index_at_589_nm": 1.71, "refractive_index_at_589_nm_by_polarisation": {"across c": 1.72, "along c": 1.71}, "birefringence_at_long_wavelengths": 0.007, "birefringence_at_589_nm": 0.007, "abbe_number": 45, "onset_of_direct_absorption_at_1_per_μm_eV": 6.63, "onset_above_band_gap_eV": 0.0, "onset_of_direct_absorption_at_10_per_μm_eV": 6.7, "direct_absorption_at_589_nm_per_μm": 0, "efficiency_of_an_ideal_solar_cell_0.5_μm_thick_by_direct_absorption_percent": 0.0}, "structure": {"cell": {"a": 6.757, "c": 18.224}, "sites": [["K", "3a", 0, 0, 0], ["Li", "3a", 0, 0, 0.213], ["Li", "3a", 0, 0, 0.721], ["Y", "3a", 0, 0, 0.5233], ["Cl", "9b", 0.0155, 0.3306, 0.7913], ["Cl", "9b", 0.0915, 0.7505, 0.2864]], "relaxed_in": "r²SCAN+rVV10", "starting_structure": "a calculated one from the Alexandria database"}, "ground_state": {"method": "r²SCAN+rVV10", "program": "dft", "energy_above_hull_meV_per_atom": 43, "magnetic_order": "none"}, "notes_on_the_results": {"notes": ["Every transition is moved up by 0.95 eV, which makes the least direct gap 6.63 eV, as in HSE06. That is also its band gap.", "The transition across r²SCAN+rVV10's least direct gap, at a point near k = (0.41, −0.37, 0.16), is weak: its Kane energy 2|p|²/m is 0.07 eV, as a mean over polarisations (0.07 across c and 0.09 along c). The first transition at that point whose mean Kane energy is 1 eV or more lies 1.86 eV higher. But absorption is strong just above that gap, so the transition across the least direct gap doesn't describe the edge.", "Up to 14 eV, the mean ε₂, smoothed by 0.1 eV, has peaks of 2.6 at 7.2 eV, 3.7 at 9.0 eV, 4.4 at 9.9 eV and 3.5 at 12.3 eV."]}, "run_times": {"this_property": ["HSE06 single point with band energies (10 atoms, 25 k-points, bands at 6 k-points): 19 s on 16 vCPUs (Intel Xeon).", "r²SCAN+rVV10 single point with independent-particle optics (10 atoms, 4×4×4 k-mesh, 88 bands, k·p interpolation between the k-points): 29 s on 4 vCPUs (Intel Xeon).", "r²SCAN+rVV10 single point with independent-particle optics (10 atoms, 4×4×4 k-mesh, 1 k-point for the optics, 34 empty bands): 45 s on 4 vCPUs (Intel Xeon).", "Together these used 10 vCPU-minutes."]}}